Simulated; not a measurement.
{"formula": "Al2Sn2Se5", "space_group": "C2/m", "property": "spin–orbit splittings at the band edges", "method": {"name": "r²SCAN with spin–orbit coupling", "program": "dft", "known_error": "In our tests on 11 semiconductors with no atom heavier than tellurium, r²SCAN's split-off energies were typically 5% under the measured ones (in Carrier and Wei, arXiv:cond-mat/0403409), while its gaps are usually too narrow, and its spin splittings have had only one test against measurement (Sakano et al., arXiv:1205.3005)."}, "notes": ["The bands, and so the gap, were made self-consistent with spin–orbit coupling, with no atom moved.", "The crystal has an inversion, which with time reversal keeps every level twofold, so no band's spins are split.", "Coordinates of k are in the reciprocal axes of the conventional cell."], "caution": "The crystal's structure or ground state is in some doubt; see the notes after the results.", "values": {"r²SCAN_gap_without_the_coupling_eV": 0.66, "r²SCAN_gap_with_the_coupling_eV": 0.63, "valence_top_at": "zone-boundary point k = (0, 0, 0.5)", "conduction_bottom_at": "zone-boundary point k = (0.5, 0.5, −0.5)", "valence_spin_splitting_meV": 0, "valence_spin_splitting_coefficient_α_eV_Å": 0, "conduction_spin_splitting_meV": 0, "conduction_spin_splitting_coefficient_α_eV_Å": 0}, "structure": {"cell": {"a": 15.021, "b": 3.971, "c": 9.963, "beta": 118.08}, "sites": [["Al", "4i", 0.2201, 0, 0.6006], ["Sn", "4i", 0.408, 0, 0.0961], ["Se", "2a", 0, 0, 0], ["Se", "4i", 0.2245, 0, 0.8334], ["Se", "4i", 0.3668, 0, 0.5567]], "relaxed_in": "r²SCAN+rVV10", "starting_structure": "a calculated one from the Alexandria database"}, "ground_state": {"method": "r²SCAN+rVV10", "program": "dft", "energy_above_hull_meV_per_atom": 134, "magnetic_order": "none"}, "notes_on_the_results": {"notes": ["Without the coupling, neither edge is a threefold level that lies clear of the other bands, so no split-off energy is given.", "The remaining notes are on the crystal's structure and ground state.", "At its size, the gap in r²SCAN+rVV10 is typically 20 to 40% too narrow, by our tests, and can be under half the real one."]}, "run_times": {"this_property": ["r²SCAN single point, 2 runs (9 atoms): 9 s (48 k-points) and 17 s (160 k-points) on 4 vCPUs (AMD EPYC).", "r²SCAN single point with band energies (9 atoms, 96 k-points, bands at 141 k-points): 13 s on 16 vCPUs (AMD EPYC).", "r²SCAN single point with band energies (9 atoms, 96 k-points, bands at 35 k-points): 19 s on 4 vCPUs (AMD EPYC).", "r²SCAN+SOC single point with band energies (9 atoms, 60 k-points, with a search for the band edges over many further k-points): 16 s on 16 vCPUs (AMD EPYC).", "Together these used 11 vCPU-minutes."]}}